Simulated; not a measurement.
{"formula": "Ba5Ta2O9(O2)", "space_group": "C2/c", "property": "electric field gradients and quadrupole couplings", "method": {"name": "r²SCAN", "program": "dft", "known_error": "In our tests on 74 crystals, 83 quadrupole couplings of various elements lay typically 10% from the measured ones, and within 25% four times in five, though small ones can be far off."}, "notes": ["The gradients are for atoms at rest. Vzz is the tensor's principal value of largest size. A coupling is the size of eQVzz/h, for the isotope's tabulated quadrupole moment Q (Stone, IAEA, INDC(NDS)-0833, 2021). A site's number counts its element's sites in the structure's order.", "Spin–orbit coupling is left out, which can move the gradients at and beside Ta. In our tests it moved some heavy elements' by next to nothing, and Bi's in Bi₂Se₃ by over half.", "The remaining notes are on the crystal's structure and ground state.", "In a wide-gap oxide of Ti, V, Nb, Ta, Mo or W, the gap in r²SCAN is typically 0 to 15% below the measured edge of absorption, by our tests."], "caution": "Some of these results are doubtful; see the notes after them.", "values": {"sites": {"Ba1": {"Vzz_1e21_V_per_m2": 7.21, "asymmetry": 0.87, "isotope": "137Ba", "quadrupole_coupling_size_MHz": 41.2, "highest_NQR_line_MHz": 23.0}, "Ba2": {"Vzz_1e21_V_per_m2": -11.9, "asymmetry": 0.3, "isotope": "137Ba", "quadrupole_coupling_size_MHz": 67.7, "highest_NQR_line_MHz": 34.4}, "Ba3": {"Vzz_1e21_V_per_m2": -16.6, "asymmetry": 0.65, "isotope": "137Ba", "quadrupole_coupling_size_MHz": 94.5, "highest_NQR_line_MHz": 50.5}, "Ta": {"Vzz_1e21_V_per_m2": -4.96, "asymmetry": 0.51, "isotope": "181Ta", "quadrupole_coupling_size_MHz": 380, "highest_NQR_line_MHz": 79.3}, "O1": {"Vzz_1e21_V_per_m2": -1.77, "asymmetry": 0.55, "Vzz_axis": "at 84° to its shortest bond (to Ta)", "isotope": "17O", "quadrupole_coupling_size_MHz": 1.09, "highest_NQR_line_MHz": 0.311}, "O2": {"Vzz_1e21_V_per_m2": -1.66, "asymmetry": 0.13, "Vzz_axis": "at 13° to its shortest bond (to Ta)", "isotope": "17O", "quadrupole_coupling_size_MHz": 1.03, "highest_NQR_line_MHz": 0.307}, "O3": {"Vzz_1e21_V_per_m2": 29.5, "asymmetry": 0.02, "Vzz_axis": "towards a neighbouring O", "isotope": "17O", "quadrupole_coupling_size_MHz": 18.3, "highest_NQR_line_MHz": 5.48}, "O4": {"Vzz_1e21_V_per_m2": -2.08, "asymmetry": 0.2, "Vzz_axis": "at 16° to its shortest bond (to Ta)", "isotope": "17O", "quadrupole_coupling_size_MHz": 1.29, "highest_NQR_line_MHz": 0.383}, "O5": {"Vzz_1e21_V_per_m2": -1.59, "asymmetry": 0.9, "Vzz_axis": "at 89° to its shortest bond (to Ta)", "isotope": "17O", "quadrupole_coupling_size_MHz": 0.987, "highest_NQR_line_MHz": 0.265}, "O6": {"Vzz_1e21_V_per_m2": -1.71, "asymmetry": 0.26, "Vzz_axis": "at 15° to its shortest bond (to Ta)", "isotope": "17O", "quadrupole_coupling_size_MHz": 1.06, "highest_NQR_line_MHz": 0.313}}}, "structure": {"cell": {"a": 6.081, "b": 10.473, "c": 18.379, "beta": 91.6}, "sites": [["Ba", "4e", 0, 0.1628, 0.25], ["Ba", "8f", 0.0013, 0.4992, 0.3615], ["Ba", "8f", 0.0102, 0.1641, 0.4771], ["Ta", "8f", 0.0086, 0.1674, 0.6702], ["O", "4e", 0, 0.6859, 0.25], ["O", "8f", 0.0271, 0.0067, 0.6234], ["O", "8f", 0.1055, 0.4635, 0.5008], ["O", "8f", 0.2069, 0.2438, 0.8925], ["O", "8f", 0.2187, 0.0972, 0.757], ["O", "8f", 0.2403, 0.256, 0.3722]], "relaxed_in": "r²SCAN", "starting_structure": "a guess, made by putting other elements into another crystal's structure, and relaxing or resizing it with learned potentials"}, "ground_state": {"method": "r²SCAN", "program": "dft", "energy_above_hull_meV_per_atom": 0, "magnetic_order": "none"}, "notes_on_the_results": {"notes": ["By Löwdin's projections, O1's p orbital along the axis of Vzz holds 1.70 electrons, and the two across it 1.65 each on average; O3's p orbital along the axis of Vzz holds 1.04 electrons, and the two across it 1.81 each on average; O4's p orbital along the axis of Vzz holds 1.65 electrons, and the two across it 1.64 each on average. These counts move charge from anions to cations, so they compare only between sites with like neighbours, and to about 0.03 electron. In our tests such counts followed large changes of a gradient, but not always those of about 10%.", "Where the asymmetry is near 1, Vzz's sign and axis say little."]}, "run_times": {"this_property": ["r²SCAN single point with electric field gradients (36 atoms, 64 k-points): 12 s on 16 vCPUs (AMD EPYC).", "r²SCAN single point (36 atoms, 64 k-points): 15 s on 16 vCPUs (AMD EPYC).", "Together these used 7.2 vCPU-minutes."]}}